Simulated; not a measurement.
{"formula": "C13H23ClO", "space_group": "P2_1", "property": "spin–orbit splittings at the band edges", "method": {"name": "r²SCAN with spin–orbit coupling", "program": "dft", "known_error": "In our tests on 11 semiconductors with no atom heavier than tellurium, r²SCAN's split-off energies were typically 5% under the measured ones (in Carrier and Wei, arXiv:cond-mat/0403409), while its gaps are usually too narrow, and its spin splittings have had only one test against measurement (Sakano et al., arXiv:1205.3005)."}, "notes": ["The bands, and so the gap, were made self-consistent with spin–orbit coupling, with no atom moved.", "Coordinates of k are in the reciprocal axes of the conventional cell.", "The remaining notes are on the crystal's structure and ground state.", "In a crystal of molecules, the gap in r²SCAN+rVV10 was typically 35 to 45% narrower than by G₀W₀ in our tests."], "values": {"r²SCAN_gap_without_the_coupling_eV": 5.04, "r²SCAN_gap_with_the_coupling_eV": 5.04, "valence_top_at": "near k = (0, 0, 0.17)", "conduction_bottom_at": "near k = (0, 0.42, 0)", "valence_spin_splitting_meV": 0, "valence_spin_splitting_coefficient_α_eV_Å": "under 0.05", "conduction_spin_splitting_meV": 0}, "structure": {"cell": {"a": 6.402, "b": 7.895, "c": 11.916, "beta": 95.03}, "sites": [["C", "2a", 0.0305, -0.0004, 0.1793], ["C", "2a", 0.0354, 0.8836, 0.2819], ["C", "2a", 0.0492, 0.9887, 0.3898], ["C", "2a", 0.155, 0.2674, 0.7256], ["C", "2a", 0.1934, 0.2359, 0.0794], ["C", "2a", 0.2153, 0.1237, 0.1844], ["C", "2a", 0.2163, 0.2308, 0.2925], ["C", "2a", 0.2319, 0.1133, 0.3949], ["C", "2a", 0.3245, 0.5, 0.3945], ["C", "2a", 0.3425, 0.3846, 0.0807], ["C", "2a", 0.3518, 0.4818, 0.1905], ["C", "2a", 0.3768, 0.3785, 0.3006], ["C", "2a", 0.3968, 0.8184, 0.6716], ["H", "2a", 0.0333, 0.9233, 0.1024], ["H", "2a", 0.0356, 0.2914, 0.0736], ["H", "2a", 0.0982, 0.5584, 0.6061], ["H", "2a", 0.0644, 0.9042, 0.4631], ["H", "2a", 0.0605, 0.291, 0.2875], ["H", "2a", 0.1171, 0.571, 0.8281], ["H", "2a", 0.1526, 0.1847, 0.6519], ["H", "2a", 0.1609, 0.1864, 0.8004], ["H", "2a", 0.1781, 0.8068, 0.2832], ["H", "2a", 0.1612, 0.5418, 0.3831], ["H", "2a", 0.2035, 0.1586, 0.0038], ["H", "2a", 0.1998, 0.5475, 0.1876], ["H", "2a", 0.2354, 0.1877, 0.4724], ["H", "2a", 0.3002, 0.3415, 0.7296], ["H", "2a", 0.2986, 0.4696, 0.0106], ["H", "2a", 0.2896, 0.926, 0.6728], ["H", "2a", 0.3508, 0.7231, 0.7304], ["H", "2a", 0.3505, 0.4409, 0.4773], ["H", "2a", 0.3793, 0.0431, 0.3976], ["H", "2a", 0.3787, 0.7641, 0.5869], ["H", "2a", 0.4036, 0.9601, 0.1227], ["H", "2a", 0.425, 0.6122, 0.395], ["H", "2a", 0.471, 0.5812, 0.1916], ["O", "2a", 0.4079, 0.0301, 0.1897], ["Cl", "2a", 0.3936, 0.8166, 0.9534]], "relaxed_in": "r²SCAN+rVV10", "starting_structure": "a measured one from the Crystallography Open Database"}, "ground_state": {"method": "r²SCAN+rVV10", "program": "dft", "energy_above_hull_meV_per_atom": 74, "magnetic_order": "none"}, "notes_on_the_results": {"notes": ["Without the coupling, neither edge is a threefold level that lies clear of the other bands, so no split-off energy is given.", "Spins at the valence edge: the band's two branches lie within 1 meV of each other. Near Γ they have no splitting that is linear in k, or one with a coefficient under 0.05 eV Å.", "Spins at the conduction edge: the band's two branches lie within 1 meV of each other. At the zone-boundary point k = (0, 0.5, 0) the level is fourfold, or nearly, so no one linear coefficient describes it.", "The remaining notes are on the crystal's structure and ground state.", "Its volume ends 6% smaller than in the measured structure from which it began. The calculation leaves out thermal and zero-point expansion."]}, "run_times": {"this_property": ["r²SCAN single point, 2 runs (76 atoms): 7 s (16 k-points) and 25 s (72 k-points) on 16 vCPUs (AMD EPYC).", "r²SCAN single point with band energies, 5 runs (76 atoms, 16 k-points): from 11 s (bands at 8 k-points) to 24 s (bands at 55 k-points) on 16 vCPUs (AMD EPYC), summing to 78 s.", "r²SCAN+SOC single point with band energies (76 atoms, 16 k-points, with a search for the band edges over many further k-points): 2.4 min on 16 vCPUs (AMD EPYC).", "Together these used 67 vCPU-minutes."]}}